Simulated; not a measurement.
{"formula": "K4Ac3BiO8", "space_group": "R-3m", "property": "orbital make-up of the electronic states", "method": {"name": "r²SCAN, with Löwdin's projections of the states", "program": "our DFT code", "known_error": "In our tests on 61 crystals, our DFT code and VASP agreed within 0.05 eV on a centre and 1 point on a share nine times in ten, but another choice of orbitals often changes a share by 10 to 60% of itself, and typically moves a centre by 0.1 eV, or by 0.3 for an early metal's d and 0.7 for a metal's p."}, "notes": ["Our DFT code projects the states on free atoms' orbitals, made orthogonal by Löwdin's method, and our own script averages over energy, so counts and shares are approximate.", "A shell's centre is the mean energy of the middle 80% of its filled states, over all its element's atoms, and its marks are the means around their 10% and 90% points. Its count includes its share of the bonds, so a formally empty shell has one too.", "What a shell has below the lowest energy that is counted, as in the 2s bands of N, O and F, is left out, so its count can be short.", "Energies are from the valence-band top, and states are counted down to −12 eV, or −17 for K 3p and Bi 6s. A shell may have gaps between its marks, so its centre is a mean and needn't be a level. Weight in a distant band can pull a mark far out, and the centre too.", "The shares of the highest filled and the lowest empty state are means over any states that are degenerate with them. Those within 0.3 eV can differ, since a flatter band nearby can outweigh that state.", "The rest of the states lies in shells that aren't named, such as most elements' outer s, or in no orbital, as between the atoms. Most metals' empty p shells aren't projected on, so their neighbours' counts and shares take in part of that weight.", "The d shell of Ac is wide enough to take in part of the neighbours' states, so its weight in the filled states can be too high.", "The f shell of Ac is empty in the free atom, so its count is mixed in from other states, and its weight in the filled states depends much on the projection.", "r²SCAN puts the empty f levels of Ac too low, so their share of the lowest empty states can be too high.", "These states are calculated without spin–orbit coupling, which would split Bi 6p.", "The remaining notes are on the crystal's structure and ground state.", "With spin–orbit coupling a gap in r²SCAN is usually too narrow, so it needn't be nearer the real one than the gap without."], "values": {"filled_shells": {"K 3p": {"electrons_per_atom": 5.9, "centre_eV": -12.93, "lower_mark_eV": -13.4, "upper_mark_eV": -12.6}, "Bi 6s": {"electrons_per_atom": 1.8, "centre_eV": -8.31, "lower_mark_eV": -9.2, "upper_mark_eV": -0.2}, "Bi 6p": {"electrons_per_atom": 1.4, "centre_eV": -2.94, "lower_mark_eV": -3.2, "upper_mark_eV": -2.2}, "Ac 6d": {"electrons_per_atom": 1.1, "centre_eV": -1.88, "lower_mark_eV": -3.3, "upper_mark_eV": -0.8}, "Ac 5f": {"electrons_per_atom": 0.5, "centre_eV": -1.38, "lower_mark_eV": -4.5, "upper_mark_eV": -0.6}, "O 2p": {"electrons_per_atom": 4.9, "centre_eV": -1.41, "lower_mark_eV": -2.6, "upper_mark_eV": -0.6}}, "shares_within_0.3_eV_of_the_valence_band_top_percent": {"O 2p": 72, "Bi 6s": 15, "Ac 6d": 5, "Ac 5f": 3, "the rest": 4}, "shares_within_0.3_eV_of_the_conduction_band_bottom_percent": {"Bi 6p": 45, "O 2p": 20, "Ac 6d": 10, "Ac 5f": 2, "the rest": 23}, "shares_of_the_highest_filled_state_percent": {"O 2p": 73, "Bi 6s": 16, "Ac 6d": 4, "Ac 5f": 4, "the rest": 3}, "shares_of_the_lowest_empty_state_percent": {"Bi 6p": 48, "O 2p": 23, "Ac 5f": 5, "the rest": 24}}, "structure": {"cell": {"a": 7.564, "c": 18.799}, "sites": [["K", "3a", 0, 0, 0], ["K", "9e", 0.5, 0, 0], ["Bi", "3b", 0, 0, 0.5], ["Ac", "9d", 0.5, 0, 0.5], ["O", "6c", 0, 0, 0.2328], ["O", "18h", 0.1631, 0.8369, 0.5667]], "relaxed_in": "r²SCAN", "starting_structure": "a calculated one from the Alexandria database"}, "ground_state": {"method": "r²SCAN", "program": "our DFT code", "energy_above_hull_meV_per_atom": 53, "magnetic_order": "none"}, "notes_on_the_results": {"notes": ["The highest energy at which K 3p holds most of the states is −12.63 eV, with no empty range between that and the next filled states.", "The remaining notes are on the crystal's structure and ground state.", "Without spin–orbit coupling, a wide gap in r²SCAN of an oxide of Bi is typically within about 10% of the measured edge of absorption."]}, "run_times": {"this_property": ["Our DFT code, r²SCAN single point with density of states (16 atoms, 4×4×4 k-mesh, 9×9×9 k-mesh for the density of states): 36 s on 16 vCPUs (Intel Xeon)."]}}